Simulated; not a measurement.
{"material": "amorphous SiO₂/largely crystalline HfO₂ with an oxide layer of 75% Sn and 25% Sr", "family": "dipole layers between amorphous silica and largely crystalline hafnia", "design": {"dopant": "Sr", "codopant": "Sn", "share": 75}, "added_cations_1e14_per_cm2": {"Sn": 5.44, "Sr": 1.81}, "method": "Learned potentials made this structure. NEP89 quenched the two films, and PET-MAD relaxed them, and then, with every mass set to 25 u, melted the middle of the stack at 5000 K, held it at 3200 K for 4.5 ps, cooled it to 1400 K in 9 ps and then to 100 K, and relaxed it. r²SCAN at 500 eV (PAW, Γ point, dipole correction) then relaxed it for up to 12 steps, towards 0.12 eV/Å. Atoms tagged 0 stayed where the potentials put them, and those tagged 2 moved as one body. The undoped stacks' and crystalline oxides' values were calculated beforehand in the DFT code, with the same PAW files. A threshold shift is the vacuum step of a blank, which is the same stack with a layer of HfO₂, less this stack's.", "check_against_measurements": "This method missed its check: for six elements, differences between mean shifts were 0.32 V off, where 0.25 was allowed and predicting no change gives 0.44. That supports a large change's direction, and not its size. The other quantities are unchecked. No measured shift was compared for Sn. Measured with Sr alone, in other stacks: the most negative of five caps of unknown dose (Kirsch et al., Applied Physics Letters, 2008), whose shifts were 0.25 to 0.6 V in size (Sivasubramani et al., VLSI Symposium 2007).", "limits": "There is no silicon channel, gate metal or fixed charge, and the layer was put at the interface by hand. The potentials have no explicit long-range electrostatics. PET-MAD's energies favour large dipoles more than r²SCAN's do, so it probably exaggerates differences between layers. The slab's free faces can set its gap. The melt's height is fixed by an assumed volume for each oxide, which the added thickness mostly repeats.", "note": "This is one small glass. Its step scatters from glass to glass by 0.6 to 1.2 V, depending on the layer, so only the mean of many is a prediction. A state's shares are as the DFT code divides it among the atoms, and another division would give other shares.", "zero_of_the_shifts": "The blank only adds HfO₂ to HfO₂, which should shift nothing, yet its vacuum step lies 0.26 ± 0.05 V from that of the stack with no layer, for an unknown cause. So the zero of these shifts is unsure by about that much, and those from the blank were mostly more negative than the measured ones.", "threshold_shift_of_all_cells_V": {"mean": -0.288, "standard_error": 0.073, "cells": 123, "mean_from_the_stack_with_no_layer": -0.022}, "r2SCAN": {"vacuum_step_hafnia_less_silica_eV": -0.264, "slab_gap_eV": 3.316, "highest_filled_state_shares": {"Si": 0.0, "O": 0.95, "Hf": 0.05, "Sn": 0.0, "Sr": 0.0}, "lowest_empty_state_shares": {"Si": 0.02, "O": 0.61, "Hf": 0.09, "Sn": 0.27, "Sr": 0.02}, "threshold_shift_V": -1.276, "largest_force_left_eV_per_angstrom": 0.228, "dopants": {"Sn": {"effective_coordination_number": 4.75, "oxygen_bond_angstrom": 2.018, "share_of_its_oxygens_on_Si": 0.2, "share_of_its_oxygens_on_Hf": 0.72}, "Sr": {"effective_coordination_number": 4.66, "oxygen_bond_angstrom": 2.482, "share_of_its_oxygens_on_Si": 0.38, "share_of_its_oxygens_on_Hf": 0.38}}, "Si_O_Si_bridges": 45, "oxygens_on_one_Si": 6, "O_O_bonds": 0}, "structure_from_the_learned_potentials": {"cell_angstrom": [10.5, 10.5, 30.0], "elements": "Si O Si O O O O Si Si Si O Si Si O O O O O Si O O O Si Si O O Si O O Si Si O Si O O O O O Si O O Si O O O O O Si Si O O O O Si Si O O O O O O Si Si O O O O Si O Si O O O Hf Hf O Hf Hf O Hf Hf O O O O O O O O O Hf Hf Hf O O O O O O O Hf Hf Hf Hf O O O O Hf O O O Hf O O Hf O O O O O Hf O O O O O Hf O O O O Hf O Hf Hf Hf Hf O O O O O Hf O Sn O Sn O Sn O Sn Sn O Sr O O O O O Sr O O Sn O O", "tags": "1111100100001101100111010101011000010011100001010010110000011100101110112221112112112111112221111212111212121111121222121121221211121111121112211111111111111111111111", "positions_angstrom": [[6.402, 6.892, 9.898], [9.519, 7.916, 14.021], [1.73, 4.53, 10.828], [3.737, 1.801, 12.733], [7.301, 0.384, 10.121], [4.228, 0.771, 6.25], [3.615, 0.023, 8.604], [10.054, 6.255, 10.362], [8.544, 1.323, 6.366], [1.654, 8.799, 6.87], [7.317, 7.693, 6.347], [6.32, 3.353, 6.402], [6.638, 5.873, 12.705], [7.395, 3.119, 10.196], [10.498, 6.438, 8.791], [6.74, 5.839, 11.084], [9.219, 4.891, 10.325], [3.289, 8.769, 6.701], [4.272, 9.977, 7.22], [6.646, 8.406, 10.42], [0.223, 1.2, 12.443], [5.719, 7.125, 18.355], [1.027, 1.058, 6.081], [5.966, 2.978, 9.458], [3.034, 5.487, 8.267], [5.032, 1.948, 10.288], [7.544, 6.204, 6.99], [9.289, 7.335, 11.325], [8.376, 9.32, 8.23], [5.114, 1.544, 11.882], [8.842, 3.411, 10.797], [3.107, 3.1, 7.376], [0.102, 6.146, 7.211], [7.594, 2.522, 5.817], [7.888, 10.376, 5.95], [9.899, 2.339, 10.181], [9.104, 5.886, 6.683], [1.35, 9.315, 8.412], [0.175, 2.836, 12.905], [9.814, 10.362, 10.117], [0.962, 5.947, 11.145], [2.081, 4.222, 7.911], [1.308, 1.248, 7.687], [0.946, 4.78, 6.904], [2.177, 1.953, 5.303], [1.29, 3.443, 11.89], [8.712, 1.345, 8.01], [6.898, 9.782, 11.248], [7.343, 9.203, 6.95], [6.665, 4.953, 6.409], [6.04, 2.704, 12.598], [1.139, 9.95, 5.823], [5.633, 10.478, 11.982], [4.062, 5.465, 9.512], [8.544, 0.18, 9.134], [5.803, 9.532, 7.342], [6.145, 2.661, 7.88], [0.892, 7.412, 6.562], [7.179, 6.339, 8.568], [7.709, 4.954, 13.461], [1.468, 3.861, 9.373], [0.174, 1.057, 10.792], [2.012, 0.276, 8.798], [4.918, 3.121, 5.565], [3.276, 5.051, 10.906], [10.025, 1.533, 5.721], [1.691, 0.825, 10.273], [8.582, 7.987, 12.696], [5.219, 4.396, 9.36], [3.613, 2.255, 6.076], [4.78, 6.898, 9.658], [8.159, 9.521, 12.272], [2.02, 9.564, 22.848], [9.026, 7.892, 23.978], [0.287, 5.456, 22.37], [0.285, 6.108, 20.316], [9.091, 2.518, 21.721], [0.133, 5.434, 18.34], [9.036, 4.466, 22.876], [4.927, 3.037, 17.143], [5.415, 7.842, 20.249], [7.277, 6.647, 24.106], [2.745, 4.463, 13.827], [7.315, 1.01, 21.635], [5.525, 1.5, 23.552], [2.103, 6.665, 18.391], [7.182, 8.805, 20.691], [8.781, 9.564, 19.05], [2.33, 2.07, 19.618], [3.061, 3.225, 16.306], [3.768, 0.165, 23.385], [7.269, 0.164, 23.397], [5.524, 7.901, 23.972], [0.377, 8.616, 19.975], [3.794, 3.542, 21.393], [2.897, 6.113, 15.747], [5.532, 1.64, 19.912], [3.779, 9.087, 24.688], [9.183, 3.259, 12.39], [9.027, 1.496, 23.568], [3.784, 0.44, 19.592], [6.151, 9.693, 16.931], [1.926, 1.874, 17.608], [3.787, 5.459, 22.368], [3.847, 6.326, 20.465], [2.026, 1.5, 23.55], [5.594, 3.474, 15.246], [2.015, 6.993, 22.172], [7.142, 5.45, 18.313], [3.667, 0.946, 21.554], [8.984, 4.316, 18.535], [4.024, 1.355, 17.733], [1.973, 2.534, 21.685], [5.537, 4.473, 22.865], [7.243, 0.814, 17.651], [0.266, 0.162, 23.395], [5.517, 6.992, 22.166], [3.777, 6.645, 24.109], [4.8, 4.897, 17.855], [0.272, 9.082, 24.697], [0.023, 5.888, 16.272], [7.218, 0.297, 19.75], [7.266, 9.085, 24.697], [7.638, 5.776, 16.28], [2.036, 4.47, 22.867], [0.277, 6.641, 24.115], [7.278, 3.572, 21.353], [7.292, 5.457, 22.368], [0.274, 3.615, 21.254], [8.669, 1.816, 19.742], [2.073, 10.297, 18.444], [5.526, 9.565, 22.836], [8.663, 2.357, 17.796], [3.614, 8.904, 20.291], [1.655, 4.486, 15.57], [8.902, 7.792, 20.197], [5.539, 2.596, 21.778], [2.023, 7.896, 23.977], [6.851, 3.512, 17.654], [7.105, 7.388, 13.064], [0.271, 1.126, 21.615], [9.03, 6.989, 22.17], [9.02, 9.56, 22.851], [2.112, 7.534, 20.232], [0.474, 3.195, 14.413], [3.431, 9.979, 15.397], [5.255, 0.206, 15.468], [7.537, 4.076, 15.178], [5.547, 9.723, 18.943], [0.136, 9.828, 18.331], [2.464, 9.022, 14.025], [4.451, 3.563, 13.548], [9.097, 7.384, 16.116], [1.004, 3.807, 17.531], [0.254, 10.153, 14.533], [8.941, 6.871, 18.303], [1.98, 0.695, 15.871], [8.67, 2.666, 15.761], [4.257, 8.553, 16.644], [5.139, 5.53, 13.184], [3.056, 6.836, 13.309], [10.434, 8.839, 16.604], [10.406, 1.231, 17.617], [3.876, 6.653, 17.376], [7.535, 8.598, 16.184], [7.298, 6.169, 20.289]]}, "structure_after_r2SCAN": {"cell_angstrom": [10.5, 10.5, 30.0], "elements": "Si O Si O O O O Si Si Si O Si Si O O O O O Si O O O Si Si O O Si O O Si Si O Si O O O O O Si O O Si O O O O O Si Si O O O O Si Si O O O O O O Si Si O O O O Si O Si O O O Hf Hf O Hf Hf O Hf Hf O O O O O O O O O Hf Hf Hf O O O O O O O Hf Hf Hf Hf O O O O Hf O O O Hf O O Hf O O O O O Hf O O O O O Hf O O O O Hf O Hf Hf Hf Hf O O O O O Hf O Sn O Sn O Sn O Sn Sn O Sr O O O O O Sr O O Sn O O", "tags": "1111100100001101100111010101011000010011100001010010110000011100101110112221112112112111112221111212111212121111121222121121221211121111121112211111111111111111111111", "positions_angstrom": [[6.371, 6.888, 9.882], [9.456, 7.795, 13.895], [1.694, 4.496, 10.822], [3.656, 1.77, 12.672], [7.294, 0.384, 10.107], [4.228, 0.771, 6.25], [3.615, 0.023, 8.604], [10.015, 6.218, 10.338], [8.544, 1.323, 6.366], [1.654, 8.799, 6.87], [7.317, 7.693, 6.347], [6.32, 3.353, 6.402], [6.547, 5.823, 12.67], [7.35, 3.104, 10.207], [10.498, 6.438, 8.791], [6.674, 5.816, 11.049], [9.18, 4.86, 10.258], [3.289, 8.769, 6.701], [4.272, 9.977, 7.22], [6.609, 8.406, 10.38], [0.156, 1.177, 12.406], [5.654, 7.182, 18.069], [1.027, 1.058, 6.081], [5.934, 2.968, 9.458], [3.034, 5.487, 8.267], [4.992, 1.938, 10.267], [7.544, 6.204, 6.99], [9.211, 7.31, 11.24], [8.376, 9.32, 8.23], [5.053, 1.524, 11.866], [8.81, 3.392, 10.771], [3.107, 3.1, 7.376], [0.102, 6.146, 7.211], [7.594, 2.522, 5.817], [7.888, 10.376, 5.95], [9.858, 2.319, 10.14], [9.104, 5.886, 6.683], [1.35, 9.315, 8.412], [0.127, 2.801, 12.882], [9.816, 10.343, 10.101], [0.902, 5.898, 11.15], [2.081, 4.222, 7.911], [1.308, 1.248, 7.687], [0.946, 4.78, 6.904], [2.177, 1.953, 5.303], [1.233, 3.382, 11.84], [8.712, 1.345, 8.01], [6.855, 9.779, 11.216], [7.343, 9.203, 6.95], [6.665, 4.953, 6.409], [5.957, 2.681, 12.602], [1.139, 9.95, 5.823], [5.582, 10.464, 11.931], [4.042, 5.456, 9.521], [8.544, 0.18, 9.134], [5.803, 9.532, 7.342], [6.145, 2.661, 7.88], [0.892, 7.412, 6.562], [7.179, 6.339, 8.568], [7.609, 4.881, 13.395], [1.455, 3.845, 9.355], [0.155, 1.057, 10.764], [2.012, 0.276, 8.798], [4.918, 3.121, 5.565], [3.236, 5.031, 10.894], [10.025, 1.533, 5.721], [1.679, 0.831, 10.264], [8.488, 7.927, 12.613], [5.19, 4.385, 9.351], [3.613, 2.255, 6.076], [4.751, 6.893, 9.639], [8.104, 9.483, 12.24], [1.847, 9.484, 22.526], [8.853, 7.813, 23.656], [0.114, 5.376, 22.048], [0.119, 6.045, 20.05], [8.921, 2.467, 21.414], [-0.06, 5.324, 18.121], [8.862, 4.387, 22.553], [4.824, 2.877, 17.33], [5.25, 7.834, 19.987], [7.104, 6.568, 23.784], [2.628, 4.424, 13.731], [6.986, 0.963, 21.292], [5.351, 1.421, 23.23], [1.924, 6.52, 18.134], [7.027, 8.754, 20.441], [8.598, 9.496, 18.777], [2.206, 1.985, 19.305], [2.96, 3.293, 16.426], [3.594, 0.085, 23.063], [7.095, 0.085, 23.075], [5.35, 7.821, 23.65], [0.196, 8.557, 19.729], [3.603, 3.501, 21.062], [2.885, 6.062, 15.596], [5.278, 1.882, 19.336], [3.605, 9.007, 24.366], [9.149, 3.245, 12.354], [8.854, 1.417, 23.246], [3.588, 0.328, 19.242], [6.019, 9.563, 16.679], [1.729, 1.795, 17.318], [3.614, 5.38, 22.046], [3.698, 6.288, 20.132], [1.852, 1.421, 23.228], [5.365, 3.344, 15.26], [1.842, 6.914, 21.849], [6.974, 5.386, 18.077], [3.624, 0.891, 21.213], [8.789, 4.243, 18.349], [3.834, 1.076, 17.309], [1.808, 2.464, 21.374], [5.364, 4.393, 22.543], [7.089, 0.748, 17.376], [0.092, 0.083, 23.073], [5.344, 6.913, 21.844], [3.603, 6.566, 23.787], [4.804, 4.884, 17.779], [0.099, 9.003, 24.375], [-0.066, 5.8, 16.069], [7.088, 0.231, 19.431], [7.093, 9.006, 24.375], [7.508, 5.694, 16.076], [1.863, 4.391, 22.545], [0.104, 6.562, 23.793], [7.107, 3.511, 21.018], [7.118, 5.377, 22.046], [0.107, 3.534, 20.924], [8.535, 1.722, 19.473], [1.884, 10.202, 18.162], [5.352, 9.486, 22.514], [8.565, 2.31, 17.529], [3.414, 8.841, 19.991], [1.583, 4.47, 15.493], [8.718, 7.726, 19.932], [5.347, 2.538, 21.433], [1.849, 7.816, 23.655], [6.759, 3.433, 17.37], [7.017, 7.345, 13.002], [0.108, 1.048, 21.296], [8.856, 6.91, 21.848], [8.847, 9.48, 22.529], [1.928, 7.456, 19.93], [0.434, 3.146, 14.384], [3.284, 9.963, 15.297], [5.186, -0.082, 15.117], [7.294, 3.932, 15.066], [5.385, 9.729, 18.756], [-0.041, 9.734, 18.084], [2.336, 8.994, 13.91], [4.332, 3.518, 13.531], [8.979, 7.275, 15.911], [0.703, 3.652, 17.324], [0.104, 10.065, 14.366], [8.808, 6.802, 18.053], [1.834, 0.751, 15.545], [8.539, 2.561, 15.509], [4.058, 8.52, 16.547], [5.052, 5.477, 13.152], [2.969, 6.835, 13.234], [10.316, 8.716, 16.401], [10.23, 1.093, 17.323], [3.775, 6.595, 17.25], [7.44, 8.522, 15.938], [7.138, 6.126, 20.021]]}, "run_times": ["melt and quench of 2 cells with the learned potential PET-MAD, 64 runs (166 atoms): 2,169 to 5,450 s each on 4 vCPUs (AMD EPYC, Intel Xeon).", "r²SCAN relaxation, 127 runs (166 atoms): 110 to 1,096 s each on 16 vCPUs (AMD EPYC, Intel Xeon).", "HSE06 single point, 4 runs (166 atoms): 696 to 1,161 s each on 16 vCPUs (Intel Xeon)."]}